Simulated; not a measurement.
{"series": "Core levels of the products of the adsorption of the hydrogen halides on hydroxylated wurtzite ZnO(0001), with 5.6 bridging OH per nm²", "what_changes": "the halogen", "about": "These values are gathered from the members' own records, and the series may have further members that aren't given here. A pair of members is compared in the methods that have both. The methods disagree on it if two put it in opposite orders, each by more than any stated margin, and it's otherwise too close to tell if one is within that margin. Signs are counted likewise. A percentage is null where the mean size is within the margin. Agreement between methods doesn't show that they're right.", "quantities": [{"quantity": "shift of the named atom's line from the free molecule's, in eV", "methods_and_checks": ["Plane-wave PAW DFT in VASP 6.6.1, as the difference of total energies with and without a core hole, corrected on a surface for the hole's periodic images. Each functional takes the same structure, which r²SCAN+rVV10 in our DFT code relaxed, mostly from a learned potential's proposal. Each element's binding energies are tied to one measured line, so the functionals' agreement on their size shows little, and it's their changes between members that test them. The runs have a frozen core, and on our test molecules r²SCAN's 2p shifts of Al, Si, P and S were on average 6 to 7% larger than all-electron PySCF's, by up to 0.6 eV, and some metals' were off by as large a share or more. A small shift whose initial- and final-state parts nearly cancel can be off by a larger one. A member with unlike atoms of an element gives the sort that its note names. Unless the quantity names an element, that atom can be of another element from one member to the next, as the one that binds comes first. Outside metals each face has its own zero, its vacuum level, so a change of binding energy between faces includes that of their potentials, and spectra wouldn't show it as it stands. Members can differ in their site and coverage, and their own records have the known errors."], "members": [{"member": "HF", "note": "1s of F, bonded to Zn of the surface; counted from free HF's F bonded to H; its own record has a doubt; its sort is unchecked against measurements", "r²SCAN": -7.45, "HSE06": -7.58, "PBEsol": -7.36}, {"member": "HCl", "note": "2p3/2 of Cl, bonded to 2 Zn of the surface; counted from free HCl's Cl bonded to H; its own record has a doubt; its sort is unchecked against measurements", "r²SCAN": -5.5, "HSE06": -5.52, "PBEsol": -5.47}, {"member": "HBr", "note": "3d5/2 of Br, bonded to 2 Zn of the surface; counted from free HBr's Br bonded to H; its own record has a doubt; its sort is unchecked against measurements", "r²SCAN": -5.05, "HSE06": -5.06, "PBEsol": -5.01}], "agreement": {"margin": 0.1, "all methods": {"on_each_member's_sign": {"agree": 3, "disagree": 0}, "on_each_pair's_order": {"agree": 3, "disagree": 0}}, "HSE06 against r²SCAN": {"on_each_member's_sign": {"agree": 3, "disagree": 0}, "on_each_pair's_order": {"agree": 3, "disagree": 0}, "mean_difference": -0.0533, "mean_absolute_difference_as_percent_of_the_mean_size": 0.9, "mean_absolute_difference_in_changes_between_members_as_percent_of_their_mean_size": 5.0}, "PBEsol against r²SCAN": {"on_each_member's_sign": {"agree": 3, "disagree": 0}, "on_each_pair's_order": {"agree": 3, "disagree": 0}, "mean_difference": 0.0533, "mean_absolute_difference_as_percent_of_the_mean_size": 0.9, "mean_absolute_difference_in_changes_between_members_as_percent_of_their_mean_size": 2.5}}}, {"quantity": "shift from the substrate's own line, of a surface atom that the species has changed, in eV", "methods_and_checks": ["Plane-wave PAW DFT in VASP 6.6.1, as the difference of total energies with and without a core hole, corrected on a surface for the hole's periodic images. Each functional takes the same structure, which r²SCAN+rVV10 in our DFT code relaxed, mostly from a learned potential's proposal. Each element's binding energies are tied to one measured line, so the functionals' agreement on their size shows little, and it's their changes between members that test them. The runs have a frozen core, and on our test molecules r²SCAN's 2p shifts of Al, Si, P and S were on average 6 to 7% larger than all-electron PySCF's, by up to 0.6 eV, and some metals' were off by as large a share or more. A small shift whose initial- and final-state parts nearly cancel can be off by a larger one. A member with unlike atoms of an element gives the sort that its note names. Unless the quantity names an element, that atom can be of another element from one member to the next, as the one that binds comes first. Outside metals each face has its own zero, its vacuum level, so a change of binding energy between faces includes that of their potentials, and spectra wouldn't show it as it stands. Members can differ in their site and coverage, and their own records have the known errors."], "members": [{"member": "HF", "note": "2p3/2 of surface Zn bonded to 3 O, and to F of the species; its own record has a doubt; its sort is unchecked against measurements. Its polar slab has a field that, by a PBEsol test of one ending, lowers the top's lines against the substrate's own by roughly 0.2 eV, which can be most of a shift.", "r²SCAN": 0.2, "HSE06": 0.27, "PBEsol": 0.15}, {"member": "HCl", "note": "2p3/2 of surface Zn bonded to 3 O, and to Cl of the species; its own record has a doubt; its sort is unchecked against measurements. Its polar slab has a field that, by a PBEsol test of one ending, lowers the top's lines against the substrate's own by roughly 0.2 eV, which can be most of a shift.", "r²SCAN": 0.51, "HSE06": 0.58, "PBEsol": 0.45}, {"member": "HBr", "note": "2p3/2 of surface Zn bonded to 3 O, and to Br of the species; its own record has a doubt; its sort is unchecked against measurements. Its polar slab has a field that, by a PBEsol test of one ending, lowers the top's lines against the substrate's own by roughly 0.2 eV, which can be most of a shift.", "r²SCAN": 0.5, "HSE06": 0.56, "PBEsol": 0.43}], "agreement": {"margin": 0.1, "all methods": {"on_each_member's_sign": {"agree": 3, "disagree": 0}, "on_each_pair's_order": {"agree": 2, "disagree": 0, "too_close_to_tell": 1}}, "HSE06 against r²SCAN": {"on_each_member's_sign": {"agree": 3, "disagree": 0}, "on_each_pair's_order": {"agree": 2, "disagree": 0, "too_close_to_tell": 1}, "mean_difference": 0.0667, "mean_absolute_difference_as_percent_of_the_mean_size": 16.5, "mean_absolute_difference_in_changes_between_members_as_percent_of_their_mean_size": 3.2}, "PBEsol against r²SCAN": {"on_each_member's_sign": {"agree": 3, "disagree": 0}, "on_each_pair's_order": {"agree": 2, "disagree": 0, "too_close_to_tell": 1}, "mean_difference": -0.06, "mean_absolute_difference_as_percent_of_the_mean_size": 14.9, "mean_absolute_difference_in_changes_between_members_as_percent_of_their_mean_size": 6.5}}}]}